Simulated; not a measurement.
{"material": "CrCo₂Ga on β-Ga₂O₃(100)", "family": "contacts to zinc oxide and gallium oxide", "design": {"semiconductor": "beta-Ga2O3", "face": "(100)", "contact": "CrCo2Ga"}, "method": "Our DFT code. The contact is strained by up to 7% to fit the semiconductor's face, in up to eight orientations. For each, the learned potential PET-MAD searches where the two crystals end and how their outer atoms lie. Cells are ranked by its interface energy plus its energy for straining 1 nm of the contact. The lowest four, of those within 0.4 J/m² of the lowest, are relaxed in r²SCAN with PAW at 480 eV. Each alternates semiconductor and contact, with no vacuum and two interfaces, which are searched separately. Unless the face is polar, its barrier is the mean of the two. The electrostatic potential in the semiconductor's middle places the bulk's HSE06 band edges against r²SCAN's Fermi level, and the result is the mean over the cells. A cell's k-mesh is shifted to leave out the zone's centre and its other high-symmetry points, so that r²SCAN's narrow gap holds the Fermi level back less. VASP supplied the edges' small steps from the k-mesh to the true extrema, and the valence edge's rise by spin–orbit coupling.", "check_against_measurements": {"summary": "This method failed its comparison with measurements on such contacts. Against published electron barriers of 28 contacts on ZnO and β-Ga₂O₃, it was 0.57 eV off (root mean square), and 0.28 eV too low on average. The difference between two contacts was 0.75 eV off, which is worse than the 0.25 eV of predicting none, as it makes barriers vary with the metal far more than measured ones do. Compounds and interface energies are unchecked. That comparison came before the search was made to favour stoichiometric faces, and a rerun of most of its cases was still worse than predicting none. The calculated gaps of ZnO and β-Ga₂O₃ are only 2.50 and 4.19 eV, against a measured 3.35 (as quoted in Allen's thesis, University of Canterbury, 2008) and 4.88 (as quoted by Mock et al., Physical Review B 96, 245205, 2017), so hole barriers are probably too low. So these values are this method's, and aren't known to be a real contact's.", "properties": {}}, "no_result": "2 of its 2 cells gave no result, as their electrons didn't reach self-consistency, their distances or energies were impossible, or their runs were lost.", "run_times": ["structure search with the learned potential PET-MAD, 3 runs (163 to 244 atoms): 884 to 1,621 s each on 16 vCPUs (AMD EPYC)."]}